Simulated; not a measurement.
{"property": "formation energy and charge levels of a defect in a 2D semiconductor or insulator", "host": "monolayer h-BN (honeycomb)", "formula": "BN", "defect": "Ti on a site of N", "symbol": "Ti_N", "series": ["Atoms on a site of N, in monolayer h-BN, with what is put in changing", "Monolayers with Ti on the site of an anion, with the host changing"], "method": "Plane-wave PAW DFT in our DFT code, on a free-standing monolayer that repeats only in its plane, with no symmetry and no vibrations. r²SCAN+rVV10 made 81 rough relaxations in a cell of 50 sites at one k-point, from different sites, remade bonds, random moves and net spins, and from the lowest neutral shapes among 120 relaxations in the learned potential PET-MAD and in another. r²SCAN+rVV10 relaxed the lowest few at each charge in the main cell of 162 sites at Γ, and HSE06, which has no dispersion here, relaxed the lowest few of those, and each charge's shape at the next. r²SCAN+rVV10 also tried HSE06's lowest. rev-vdW-DF2 relaxed only r²SCAN+rVV10's lowest, or failing that HSE06's. Each of these three functionals has its own lattice, which is held. Forces were brought under 0.025 eV/Å. The charges from −2 to +2 were tried. The screened hybrid is a single point on HSE06's structure. It is r²SCAN with a share of exact exchange that follows the sheet's calculated screening, from 18% at short range to 100% at long range. Spin–orbit coupling is only in the values that name it, which are single points with any moment along the normal. Each listed charge's lowest state in the main cell was tested by our DFT code's search for lower electronic states. A charged cell is corrected to a lone defect by our own form of the dielectric-slab correction (after Komsa and others, Phys. Rev. X 4, 031044), with r²SCAN+rVV10's static polarisabilities and the far atoms' potentials.", "lab_check_and_known_error": "This kind missed its lab check for levels, sites and ionisation energies, and passed it for the type of doping. The levels were measured by tunnelling in Mo and W dichalcogenides on substrates, while these sheets are free, and are themselves uncertain by 0.1 to 0.35 eV. With spin–orbit shifts added, HSE06's one-electron levels missed 21 measured depths by 0.30 eV on average (14% of the gap, against a mark of 10%), mostly by being shallower, and ordered 87% of clearly different pairs rightly. Its charge transition levels missed 12 by 0.29 eV (15%), the screened hybrid's by 0.27 (14%), and both ordered only 55% rightly. HSE06 had the measured type of doping in 24 of 26 cases, and the site, shape or spin in 10 of 14, some of them measured on thicker crystals, and two hosts' ionisation energies missed by 3% on average. Before doubtful measurements were set aside those were 25 of 29, 10 of 15 and, for three hosts, 6%. No formation energy was checked against a measurement. In r²SCAN+rVV10, and mostly in Mo and W dichalcogenides, a cell about twice as large moved formation energies and levels by 0.02 eV on average (under 1% of the mean energy or gap), though a shallow carrier's can move by 0.2. In that functional VASP repeated 49 formation energies to 0.02 eV on average (0.7% of their mean size), and 99 levels to under 0.01 eV (0.3% of the gap). In 59 cases from across this kind, a search with three times the starts found an HSE06 state that was over 0.1 eV lower (4% of a typical gap) at 10 of 195 charges, by up to 0.85 eV, though at none in a Mo or W dichalcogenide.", "definitions": "A defect counts as named while its guests stay near their sites and no other atom leaves its own by most of a bond. Other defects of the same atoms, such as swaps, weren't searched in full. Charge transition levels are thermodynamic, between the lowest shapes and spins found at each charge, and include the weakly screened energy of charging a sheet in vacuum. Of the band gaps, only the screened hybrid's and G₀W₀'s have that energy too, so a level just beyond another method's edge (a negative depth) can be inside a free sheet's gap. The screened hybrid's depths can be a few tenths of an eV too large, as its gap is mostly wider than G₀W₀'s and lacks spin–orbit coupling. A substrate or a dielectric would narrow the gap, and make donors and acceptors shallower. A carrier spreads over the cell if its mean weight on the outer half of the atoms is over 60% of that on all. A charge that is only such a carrier isn't counted, and a method that doesn't hold a charge has no value for its levels. A defect that is positive at mid-gap acts as a donor, and one that is negative as an acceptor, while a neutral one may still be a deep trap. There two charges are given where a level lies within 0.1 eV, and a neutral defect's spread carrier counts as given up. The screening length is 2π times the in-plane polarisability. One-electron levels are Kohn–Sham eigenvalues above that method's valence band, aligned by the far atoms with no charge correction. They're among the ten bands on either side of the last filled one, less those that spread over the cell. Without spin or spin–orbit coupling each holds two electrons. HSE06's solid reservoirs have r²SCAN+rVV10's cells, which are scaled to its own minimum unless they hold layers, chains or molecules. In a limit that is rich in one of the host's elements, the monolayer sets the other's, and no further compound is considered. A method in which the monolayer is unstable against its elements has no such limits. Heights count from the bent sheet, and nearest atoms are in Å from the defect's middle, with z along the normal. Moments are Hirshfeld's. A small v is a vacancy.", "notes": ["The bottom of this sheet's conduction band is a weakly bound state near the vacuum level, so depths from it are less sure.", "In HSE06 and r²SCAN+rVV10 neutral Ti_N is metastable, since the same atoms are lower as another defect, which is described at the end. No barrier between them was calculated, and no other neutral value is of that form.", "Ti_N(+1) has another spin within 0.05 eV in HSE06, so its spin is undecided.", "Ti_N(-1) bends or strains the whole cell, so its energy depends on the cell's size.", "At the charge -2, HSE06 didn't hold a further electron at the defect."], "host_values": {"lattice_constants_Å": {"HSE06": [2.495], "r²SCAN+rVV10": [2.499], "rev-vdW-DF2": [2.509]}, "bonds_in_HSE06_Å": {"B–N": [1.44]}, "band_gap_eV": {"HSE06": 5.67, "screened hybrid": 7.72, "r²SCAN+rVV10": 5.21, "rev-vdW-DF2": 4.36, "r²SCAN+rVV10 with spin–orbit coupling": 5.21, "G₀W₀ from r²SCAN, on HSE06's structure": 7.34}, "valence_band_from_the_vacuum_eV": {"HSE06": -6.57, "screened hybrid": -7.85, "r²SCAN+rVV10": -6.04, "rev-vdW-DF2": -5.97, "r²SCAN+rVV10 with spin–orbit coupling": -6.04}, "static_screening_length_in_r²SCAN+rVV10_Å": 8.6, "formation_energy_eV_per_formula_unit": {"HSE06": -2.67, "r²SCAN+rVV10": -2.69, "rev-vdW-DF2": -2.55}}, "formation_energy_when_neutral_eV": {"caution": "Some of these results are doubtful; see the notes after them.", "from hcp Ti and N₂ gas": {"HSE06": 9.62, "r²SCAN+rVV10": 10.04, "rev-vdW-DF2": 9.66}, "on the two limits": "They are lower bounds, since a guest's own compounds with the host's elements may form first, which can raise them by several eV.", "B-rich, with Ti from hcp Ti": {"HSE06": 6.95, "r²SCAN+rVV10": 7.35, "rev-vdW-DF2": 7.11}, "N-rich, with Ti from hcp Ti": {"HSE06": 9.62, "r²SCAN+rVV10": 10.04, "rev-vdW-DF2": 9.66}, "notes_on_the_results": {"caution": ["At the charge 0 the same atoms were 0.8 eV lower as another defect, in HSE06, which isn't counted. The defect bends or strains the whole cell, so its energies depend on the cell's size, and a substrate would change them."]}}, "charge_with_the_Fermi_level_at_mid_gap": {"HSE06": "0", "screened hybrid": "0", "r²SCAN+rVV10": "0", "rev-vdW-DF2": "0"}, "charges_stable_within_the_gap": {"HSE06": [1, 0, -1], "screened hybrid": [2, 1, 0, -1]}, "charge_transition_levels": [{"transition": "(+2/+1)", "caution": "Some of these results are doubtful; see the notes after them.", "from_the_vacuum_eV": {"HSE06": -7.18, "screened hybrid": -7.15, "r²SCAN+rVV10": -7.16, "rev-vdW-DF2": -7.5, "r²SCAN+rVV10 with spin–orbit coupling": -7.16}, "above_the_valence_band_eV": {"HSE06": -0.61, "screened hybrid": 0.69, "r²SCAN+rVV10": -1.12, "rev-vdW-DF2": -1.52, "r²SCAN+rVV10 with spin–orbit coupling": -1.12}, "below_the_conduction_band_eV": {"HSE06": 6.28, "screened hybrid": 7.03, "r²SCAN+rVV10": 6.33, "rev-vdW-DF2": 5.89, "r²SCAN+rVV10 with spin–orbit coupling": 6.33}, "notes_on_the_results": {"caution": ["At the charge +1 the same atoms were 0.3 eV lower as another defect, in r²SCAN+rVV10's rough search, which isn't counted."]}}, {"transition": "(+1/0)", "caution": "Some of these results are doubtful; see the notes after them.", "from_the_vacuum_eV": {"HSE06": -4.77, "screened hybrid": -4.7, "r²SCAN+rVV10": -4.71, "rev-vdW-DF2": -5.12, "r²SCAN+rVV10 with spin–orbit coupling": -4.71}, "above_the_valence_band_eV": {"HSE06": 1.8, "screened hybrid": 3.15, "r²SCAN+rVV10": 1.33, "rev-vdW-DF2": 0.85, "r²SCAN+rVV10 with spin–orbit coupling": 1.33}, "below_the_conduction_band_eV": {"HSE06": 3.87, "screened hybrid": 4.57, "r²SCAN+rVV10": 3.87, "rev-vdW-DF2": 3.51, "r²SCAN+rVV10 with spin–orbit coupling": 3.87}, "notes_on_the_results": {"caution": ["At the charge +1 the same atoms were 0.3 eV lower as another defect, in r²SCAN+rVV10's rough search, which isn't counted. At the charge 0 the same atoms were 0.8 eV lower as another defect, in HSE06, which isn't counted."]}}, {"transition": "(0/-1)", "caution": "Some of these results are doubtful; see the notes after them.", "from_the_vacuum_eV": {"HSE06": -2.23, "screened hybrid": -2.18, "r²SCAN+rVV10": -2.22, "rev-vdW-DF2": -2.59, "r²SCAN+rVV10 with spin–orbit coupling": -2.22}, "above_the_valence_band_eV": {"HSE06": 4.34, "screened hybrid": 5.67, "r²SCAN+rVV10": 3.82, "rev-vdW-DF2": 3.39, "r²SCAN+rVV10 with spin–orbit coupling": 3.82}, "below_the_conduction_band_eV": {"HSE06": 1.33, "screened hybrid": 2.05, "r²SCAN+rVV10": 1.39, "rev-vdW-DF2": 0.98, "r²SCAN+rVV10 with spin–orbit coupling": 1.39}, "notes_on_the_results": {"caution": ["At the charge 0 the same atoms were 0.8 eV lower as another defect, in HSE06, which isn't counted. At the charge -1 the same atoms were 1.7 eV lower as another defect, in r²SCAN+rVV10's rough search, which isn't counted."]}}], "agreement_of_the_methods": "HSE06, r²SCAN+rVV10 and rev-vdW-DF2 agree on the sign of the formation energy from the elements, and span 0.42 eV, or 4% of the largest. HSE06, screened hybrid, r²SCAN+rVV10 and rev-vdW-DF2 agree on its charge at mid-gap. From the vacuum, the 4 functionals' (+2/+1) levels span 0.35 eV, or 6% of HSE06's gap. From the vacuum, the 4 functionals' (+1/0) levels span 0.42 eV, or 7% of HSE06's gap. From the vacuum, the 4 functionals' (0/-1) levels span 0.41 eV, or 7% of HSE06's gap.", "states": [{"charge": 2, "method": "HSE06", "net_spin_μB": 3, "structure": "One Ti lies 1.74 Å along the normal and 0.93 Å sideways from a site of N, with 4 B at 2.22 (×2), 2.62 and 2.90 Å and 2 N at 2.38 Å. The sheet bends by 0.3 Å across the cell.", "largest_moments_μB": ["Ti 2.30", "B 0.16", "B 0.16", "B 0.05"], "Bader_charges_e": ["Ti +1.14"], "one_electron_levels_in_the_gap_eV": {"HSE06": ["2.00: up, empty, 61% on Ti, 26% on B, 13% on N", "2.89: up, empty, 83% on Ti, 12% on B, 5% on N", "2.96: up, empty, 50% on B, 33% on Ti, 17% on N", "3.02: up, empty, 85% on Ti, 8% on B, 7% on N", "3.56: up, empty, 45% on B, 39% on Ti, 16% on N", "4.35: up, empty, 64% on B, 22% on Ti, 14% on N", "4.72: up, empty, 66% on B, 23% on N, 11% on Ti", "5.08: up, empty, 71% on B, 24% on N, 5% on Ti", "5.20: up, empty, 67% on B, 27% on N, 6% on Ti", "2.02: down, empty, 50% on B, 35% on Ti, 15% on N", "2.32: down, empty, 49% on B, 31% on Ti, 20% on N", "2.76: down, empty, 43% on B, 42% on Ti, 15% on N", "3.37: down, empty, 58% on Ti, 29% on B, 13% on N", "3.77: down, empty, 76% on Ti, 17% on B, 8% on N", "3.92: down, empty, 81% on Ti, 11% on B, 8% on N", "4.02: down, empty, 64% on Ti, 22% on B, 13% on N", "4.52: down, empty, 60% on B, 21% on Ti, 18% on N", "4.99: down, empty, 62% on B, 21% on Ti, 17% on N", "5.13: down, empty, 45% on B, 31% on Ti, 25% on N"], "r²SCAN+rVV10 with spin–orbit coupling": ["1.10: empty", "1.37: empty", "1.66: empty", "1.74: empty", "1.79: empty", "1.83: empty", "2.31: empty", "2.61: empty", "2.70: empty", "2.76: empty", "2.99: empty", "3.11: empty", "3.62: empty", "3.74: empty", "3.93: empty", "4.27: empty", "4.32: empty", "4.44 (×2): empty", "4.52: empty"]}, "charge_correction_eV": 3.76, "nearest_atoms": ["Ti 0.40 -0.23 1.92", "B -1.68 0.97 0.29", "B -0.46 -1.29 0.17", "B 0.89 1.04 0.17", "N 0.82 -1.90 0.27", "N 2.06 0.24 0.27", "N -1.62 2.37 0.22", "N -2.86 0.22 0.22", "N 0.84 2.41 0.01", "N -1.67 -1.93 0.01", "B 2.11 -1.22 0.20", "B -0.41 3.15 0.08", "B -2.93 -1.22 0.08"], "next_states_found": [{"higher_by_eV": {"HSE06": 0.27}, "net_spin_μB": 1, "structure": "One Ti lies 1.59 Å along the normal and 0.86 Å sideways from a site of N, with 4 B at 2.09 (×2), 2.57 and 2.76 Å and 2 N at 2.31 Å. The sheet bends by 0.3 Å across the cell."}]}, {"charge": 1, "method": "HSE06", "net_spin_μB": 2, "structure": "One Ti lies 1.59 Å along the normal and 0.77 Å sideways from a site of N, with 4 B at 2.04, 2.06, 2.58 and 2.61 Å and 2 N at 2.36 and 2.39 Å. The sheet bends by 0.4 Å across the cell.", "largest_moments_μB": ["Ti 1.45", "B 0.12", "B 0.09", "B 0.07"], "Bader_charges_e": ["Ti +1.07"], "one_electron_levels_in_the_gap_eV": {"HSE06": ["0.34: up, filled, 45% on Ti, 38% on B, 17% on N", "0.47: up, filled, 64% on Ti, 20% on B, 16% on N", "0.90: up, filled, 63% on Ti, 22% on B, 15% on N", "3.10: up, empty, 73% on Ti, 18% on B, 9% on N", "4.04: up, empty, 61% on Ti, 25% on B, 14% on N", "4.15: up, empty, 75% on Ti, 16% on B, 9% on N", "4.56: up, empty, 46% on Ti, 41% on B, 13% on N", "5.04: up, empty, 53% on Ti, 27% on B, 20% on N", "5.66: up, empty, 67% on B, 28% on N", "0.84: down, filled, 44% on B, 40% on Ti, 16% on N", "3.07: down, empty, 45% on B, 38% on Ti, 17% on N", "3.59: down, empty, 44% on Ti, 42% on B, 15% on N", "4.10: down, empty, 69% on Ti, 22% on B, 9% on N", "4.67: down, empty, 74% on Ti, 16% on B, 10% on N", "4.70: down, empty, 74% on Ti, 15% on B, 11% on N", "5.15: down, empty, 46% on B, 34% on Ti, 20% on N", "5.49: down, empty, 43% on Ti, 34% on B, 23% on N"], "r²SCAN+rVV10 with spin–orbit coupling": ["0.36: filled", "0.46: filled", "0.80: filled", "0.85: filled", "2.33: empty", "2.44: empty", "2.61: empty", "3.02: empty", "3.15: empty", "3.47: empty", "3.53: empty", "3.66 (×2): empty", "4.14: empty", "4.29: empty", "4.70: empty", "4.92: empty", "5.02 (×2): empty", "5.10: empty", "5.18 (×2): empty", "5.20: empty"]}, "charge_correction_eV": 0.97, "nearest_atoms": ["Ti 0.32 -0.22 1.87", "B -1.51 0.89 0.42", "B -0.44 -1.28 0.28", "B 0.95 1.10 0.45", "N 0.88 -1.92 0.33", "N 2.15 0.25 0.41", "N -1.52 2.33 0.27", "N -2.77 0.19 0.27", "N -1.61 -1.98 -0.04", "N 0.95 2.43 0.05", "B 2.16 -1.21 0.30", "B -0.31 3.12 0.12", "B -2.84 -1.24 0.08"], "next_states_found": [{"higher_by_eV": {"HSE06": 0.04}, "net_spin_μB": 0, "structure": "One Ti lies 1.66 Å along the normal from a site of N, with 3 B at 2.15 Å. The sheet bends by 0.6 Å across the cell."}, {"higher_by_eV": {"HSE06": 0.33}, "net_spin_μB": 4, "structure": "One Ti lies 1.92 Å along the normal from a site of N, with 3 B at 2.34 Å. The sheet bends by 0.4 Å across the cell."}]}, {"charge": 0, "method": "HSE06", "net_spin_μB": 1, "structure": "One Ti lies 1.76 Å along the normal from a site of N, with 3 B at 2.15 Å. The sheet bends by 0.6 Å across the cell.", "largest_moments_μB": ["Ti 0.58", "B 0.07", "B 0.07", "B 0.07"], "Bader_charges_e": ["Ti +0.87"], "one_electron_levels_in_the_gap_eV": {"HSE06": ["1.43 (×2): up, filled, 46% on Ti, 36% on B, 18% on N", "2.37: up, filled, 53% on Ti, 32% on B, 15% on N", "4.51: up, empty, 81% on Ti, 14% on B", "4.63 (×2): up, empty, 74% on Ti, 18% on B, 8% on N", "5.10 (×2): up, empty, 57% on Ti, 26% on B, 17% on N", "1.55 (×2): down, filled, 46% on Ti, 37% on B, 16% on N", "3.62: down, empty, 49% on Ti, 37% on B, 14% on N", "4.97 (×2): down, empty, 73% on Ti, 19% on B, 8% on N", "5.01: down, empty, 74% on Ti, 20% on B, 5% on N", "5.55 (×2): down, empty, 47% on Ti, 30% on B, 23% on N"], "r²SCAN+rVV10 with spin–orbit coupling": ["1.49 (×2): filled", "1.62 (×2): filled", "1.97: filled", "2.99: empty", "3.49 (×2): empty", "3.71: empty", "3.80 (×2): empty", "4.31 (×2): empty", "4.34: empty", "4.93 (×2): empty", "4.96: empty"]}, "nearest_atoms": ["Ti 0.00 0.00 2.35", "B 0.00 -1.50 0.81", "B -1.30 0.75 0.81", "B 1.31 0.75 0.82", "N 1.25 -2.17 0.48", "N -1.26 2.17 0.48", "N 2.51 0.00 0.48", "N 1.26 2.17 0.48", "N -2.51 0.00 0.48", "N -1.25 -2.17 0.48", "B 2.50 -1.44 0.41", "B 0.00 2.88 0.41", "B -2.50 -1.44 0.41"], "next_states_found": [{"higher_by_eV": {"HSE06": 0.34}, "net_spin_μB": 3, "structure": "One Ti lies 1.91 Å along the normal and 0.10 Å sideways from a site of N, with 3 B at 2.19 and 2.30 (×2) Å. The sheet bends by 0.6 Å across the cell."}, {"higher_by_eV": {"HSE06": 0.44}, "net_spin_μB": 1, "structure": "One Ti lies 1.63 Å along the normal and 0.73 Å sideways from a site of N, with 4 B at 2.00 (×2), 2.54 and 2.70 Å and 2 N at 2.46 Å. The sheet bends by 0.5 Å across the cell."}]}, {"charge": -1, "method": "HSE06", "net_spin_μB": 0, "structure": "One Ti lies 1.83 Å along the normal from a site of N, with 3 B at 2.14 Å. The sheet bends by 0.7 Å across the cell.", "Bader_charges_e": ["Ti +0.60"], "one_electron_levels_in_the_gap_eV": {"HSE06": ["0.18: filled, 62% on N, 33% on B, 5% on Ti", "0.47: filled, 85% on N, 15% on B", "2.60 (×2): filled, 44% on Ti, 40% on B, 16% on N", "3.64: filled, 51% on Ti, 37% on B, 13% on N", "5.37: empty, 61% on Ti, 26% on B, 13% on N"], "r²SCAN+rVV10 with spin–orbit coupling": ["0.04 (×2): filled", "0.22 (×2): filled", "0.47 (×2): filled", "2.58 (×4): filled", "3.26 (×2): filled", "4.69 (×6): empty"]}, "charge_correction_eV": 0.94, "nearest_atoms": ["Ti 0.00 0.00 2.46", "B 0.00 -1.47 0.89", "B -1.27 0.73 0.89", "B 1.27 0.74 0.90", "N -1.25 2.16 0.49", "N 1.25 -2.16 0.49", "N -2.50 0.00 0.48", "N -1.25 -2.16 0.48", "N 2.50 0.00 0.49", "N 1.25 2.17 0.49", "B 2.49 -1.43 0.41", "B 0.00 2.87 0.41", "B -2.49 -1.43 0.40"]}], "lowest_neutral_shapes_of_the_search": [{"method": "r²SCAN+rVV10, roughly, in the small cell", "above_the_lowest_eV": 0.0, "net_spin_μB": 1, "structure": "One Ti lies 1.76 Å along the normal from a site of N, with 3 B at 2.16 Å. The sheet bends by 0.4 Å across the cell."}, {"method": "r²SCAN+rVV10, roughly, in the small cell", "above_the_lowest_eV": 0.35, "net_spin_μB": 1, "structure": "One Ti lies 1.62 Å along the normal and 0.75 Å sideways from a site of N, with 4 B at 2.01 (×2), 2.54 and 2.69 Å and 2 N at 2.46 Å. The sheet bends by 0.4 Å across the cell."}, {"method": "r²SCAN+rVV10, roughly, in the small cell", "above_the_lowest_eV": 0.69, "net_spin_μB": 1, "structure": "One B lies 0.78 Å along the normal and 0.76 Å sideways from a site of N, with 1 B at 1.70 Å, 1 N at 1.71 Å and 1 Ti at 1.97 Å. From it, that site's other neighbours are 1 B at 2.45 Å. One Ti lies 1.03 Å along the normal and 0.44 Å sideways from a site of B, with 2 N at 1.90 and 2.14 Å and 4 B at 1.97, 2.21, 2.67 and 2.69 Å. Those two sites are 1.44 Å apart. The sheet bends by 0.6 Å across the cell."}, {"method": "r²SCAN+rVV10, roughly, in the small cell", "above_the_lowest_eV": 1.09, "net_spin_μB": 5, "structure": "One Ti lies 1.86 Å along the normal and 0.70 Å sideways from a site of N, with 3 B at 2.34, 2.37 and 2.52 Å and 1 N at 2.55 Å. The sheet bends by 0.2 Å across the cell."}], "the_same_neutral_atoms_as_another_defect": {"lower_by_eV": {"HSE06": 0.82, "r²SCAN+rVV10": 1.18}, "method": "HSE06", "net_spin_μB": 1, "structure": "One B lies 0.93 Å along the normal and 0.14 Å sideways from a site of N, with 2 B at 1.64 Å and 1 Ti at 1.96 Å. One Ti lies 0.54 Å along the normal and 0.46 Å sideways from a site of B, with 2 N at 1.86 Å and 5 B at 1.96, 2.39 (×2) and 2.66 (×2) Å. Those two sites are 1.44 Å apart. The sheet bends by 0.6 Å across the cell."}, "run_times": ["r²SCAN+rVV10 single point in our DFT code (50 atoms): 9 s on 4 vCPUs (AMD EPYC).", "r²SCAN+rVV10 rough relaxations of the search, up to eight in turn, in our DFT code, 18 runs (50 atoms): 55 to 5,948 s each on 4 vCPUs (AMD EPYC, Intel Xeon).", "relaxations with a learned potential, and not DFT (50 atoms): 9 s on one shared H100.", "relaxations with the learned potential PET-MAD, and not DFT (50 atoms): 182 s on 16 vCPUs (AMD EPYC).", "r²SCAN+rVV10 single point in our DFT code, 6 runs (162 atoms): 27 to 247 s each on 16 vCPUs (AMD EPYC, Intel Xeon).", "r²SCAN+rVV10 relaxation in our DFT code, 15 runs (162 atoms): 90 to 1,171 s each on 16 vCPUs (AMD EPYC, Intel Xeon).", "HSE06 single point in our DFT code (162 atoms): 16 s on one H200.", "HSE06 relaxation in our DFT code, 12 runs (162 atoms): 15 to 159 s each on one H200.", "r²SCAN+rVV10 search for a lower electronic state in our DFT code, 6 runs (162 atoms): 196 to 1,634 s each on 16 vCPUs (AMD EPYC, Intel Xeon).", "HSE06 search for a lower electronic state in our DFT code, 5 runs (162 atoms): 28 to 45 s each on one H200.", "screened hybrid single point in our DFT code (162 atoms): 33 s on one H200.", "screened hybrid single point with a search for a lower electronic state in our DFT code, 4 runs (162 atoms): 45 to 105 s each on one H200.", "rev-vdW-DF2 single point in our DFT code (162 atoms): 27 s on 16 vCPUs (AMD EPYC).", "rev-vdW-DF2 relaxation with a search for a lower electronic state in our DFT code, 4 runs (162 atoms): 114 to 315 s each on 16 vCPUs (AMD EPYC, Intel Xeon).", "r²SCAN+rVV10 spin–orbit single point in our DFT code (162 atoms): 14 s on one H200.", "r²SCAN+rVV10 spin–orbit single point with a search for a lower electronic state in our DFT code, 4 runs (162 atoms): 16 to 29 s each on one H200.", "HSE06 search for a lower electronic state in our DFT code (162 atoms): 1,967 s on 16 vCPUs (Intel Xeon)."]}